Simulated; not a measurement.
{"formula": "Cu2ZnSnTeSe3", "space_group": "Cm", "property": "surface energy and work function", "of": {"face": "(2 0 -1)", "terminations": ["Sn, with ZnSe2 at 0.11 Å beneath it as cut", "Te, with 2 Cu at 0.09 Å beneath it as cut"]}, "method": {"name": "r²SCAN+rVV10 on a slab", "program": "dft", "known_error": "In our r²SCAN tests, work functions were 0.2 eV too low on average and up to 0.7 (37 faces of 16 crystals), and five elements' mean surface energies within 21% of measurement; compounds' are untested."}, "notes": ["The surface stress is rough: in our test on one face of a metal, it went from 0.8 to 1.9 N/m with the mesh and the thickness.", "The cut breaks 4.3 Cu–Se (2.41 Å), 2.1 Sn–Se (2.58 Å) and 2.1 Zn–Te (2.62 Å) bonds per nm², for the two new faces together.", "The slab's two sides differ, so its energy and stress are their means, and any pair of numbers is in the order of the terminations.", "The slab is bare and stoichiometric. A learned potential (PET-OMat) chose its cut and starting positions, from which r²SCAN+rVV10 relaxed it, with its middle held. A reconstruction may have been missed, and no other thickness was tried.", "The values leave out spin–orbit coupling.", "The remaining notes are on the crystal's structure and ground state.", "r²SCAN+rVV10 puts Cu's and Ag's filled d levels too high, so such a compound's gap is typically 0.6 to 1.1 eV too narrow, and can close."], "values": {"mean_surface_energy_J_per_m2": 0.54, "work_function_eV": [5.2, 5.35], "mean_tensile_surface_stress_averaged_over_directions_N_per_m": 0.9, "outer_atoms_move_out_from_slab_middle_A": [{"Sn": 0.29}, {"Te": 0.08}]}, "structure": {"cell": {"a": 8.192, "b": 8.128, "c": 7.076, "beta": 125.21}, "sites": [["Cu", "4b", 0, 0.2362, 0], ["Zn", "2a", 0.5027, 0, 0.5233], ["Sn", "2a", 0.0185, 0, 0.5169], ["Te", "2a", 0.6073, 0, 0.2358], ["Se", "2a", 0.1361, 0, 0.2477], ["Se", "4b", 0.1408, 0.258, 0.7822]], "relaxed_in": "r²SCAN+rVV10", "starting_structure": "a calculated one from the Open Quantum Materials Database", "slab": {"atoms": 24, "thickness_A": 12.3, "surface_cell": {"a": 7.07, "b": 7.07, "gamma": 109.8}}}, "ground_state": {"method": "r²SCAN+rVV10", "program": "dft", "energy_above_hull_meV_per_atom": 30, "magnetic_order": "none"}, "notes_on_the_results": {"notes": ["Another cut of this face gives 0.54 J/m², as the mean of its two sides."]}, "run_times": {"this_property": ["The learned potential PET-OMat, first guess at the structure, which DFT may not use (8 atoms): 13 s on 4 vCPUs (Intel Xeon).", "The learned potential PET-OMat, screening and relaxations of candidate slabs, 3 runs (at most 112 atoms): from 40 s (1 face) to 2.6 min (13 faces) on 16 vCPUs, summing to 4.2 min.", "r²SCAN+rVV10 relaxation in a fixed cell, 6 runs (cell with vacuum): from 48 s (24 atoms, 36 k-points, 4 steps) to 5.5 min (48 atoms, 24 k-points, 7 steps) on 16 vCPUs (AMD EPYC), summing to 16 min.", "r²SCAN+rVV10 single point, 11 runs: from 33 s (8 atoms, 1,024 k-points) to 3.5 min (48 atoms, 50 k-points, cell with vacuum) on 16 vCPUs, summing to 19 min.", "r²SCAN+rVV10 single point with band energies, 2 runs (cell with vacuum): 3.3 min (24 atoms, 100 k-points, bands at 38 k-points) and 3.8 min (48 atoms, 40 k-points, bands at 17 k-points) on 16 vCPUs (AMD EPYC).", "Together these used 12 vCPU-hours.", "These runs were for 6 cuts of its faces together."]}}